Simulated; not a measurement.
{"formula": "MgZn4Se5", "space_group": "P3m1", "property": "shifts of the vibrations at Γ with pressure", "method": {"name": "harmonic modes at Γ, from force constants by perturbation theory in r²SCAN, in cells with 2% less and more volume, with the shape and atoms relaxed", "program": "The DFT code, with our own scripts for the modes and their slopes", "known_error": "In our tests on 14 insulators without moments, half of 62 measured slopes, all under 10 cm⁻¹ per GPa, were met within 0.4, and nine in ten within 1.1."}, "notes": ["A Grüneisen parameter is −d ln ν/d ln V, and a slope is that times the frequency over the bulk modulus, both at zero pressure and 0 K.", "Under 50 cm⁻¹ neither a Grüneisen parameter nor a slope counts as a value, since a small error in the forces can change them much.", "In our tests, two codes' Grüneisen parameters differed by up to 0.15 for lines above 170 cm⁻¹, and mostly by up to 0.4 for those from 90 to 150, and none under 90 was compared. For a line near 90 cm⁻¹ that pressure softens fast, they were −5.9 and −4.4.", "Polar modes are taken at their transverse frequencies.", "The remaining notes are on the crystal's structure and ground state.", "The gap in r²SCAN is typically 20 to 30% too narrow, by our tests."], "caution": "Some of these results are doubtful; see the notes after them.", "values": {"highest_mode_slope_cm-1_per_GPa": 7.2, "highest_mode_gruneisen_parameter": 1.3, "least_gruneisen_parameter_of_modes_from_50_cm-1": -1.6, "modes": [{"frequency_cm-1": 20, "symmetry": "E", "allowed_in": "Raman and infrared", "gruneisen_parameter": null, "slope_cm-1_per_GPa": null, "kinetic_energy_and_motion": "Se 57%, Zn 41%"}, {"frequency_cm-1": 21, "symmetry": "E", "allowed_in": "Raman and infrared", "gruneisen_parameter": null, "slope_cm-1_per_GPa": null, "kinetic_energy_and_motion": "Se 59%, Zn 35%"}, {"frequency_cm-1": 35, "symmetry": "E", "allowed_in": "Raman and infrared", "gruneisen_parameter": null, "slope_cm-1_per_GPa": null, "kinetic_energy_and_motion": "Se 55%, Zn 44%"}, {"frequency_cm-1": 39, "symmetry": "E", "allowed_in": "Raman and infrared", "gruneisen_parameter": null, "slope_cm-1_per_GPa": null, "kinetic_energy_and_motion": "Se 58%, Zn 37%"}, {"frequency_cm-1": 48, "symmetry": "E", "allowed_in": "Raman and infrared", "gruneisen_parameter": null, "slope_cm-1_per_GPa": null, "kinetic_energy_and_motion": "Se 55%, Zn 42%"}, {"frequency_cm-1": 48, "symmetry": "A1", "allowed_in": "Raman and infrared", "gruneisen_parameter": null, "slope_cm-1_per_GPa": null, "kinetic_energy_and_motion": "Se 56%, Zn 41%"}, {"frequency_cm-1": 50, "symmetry": "A1", "allowed_in": "Raman and infrared", "gruneisen_parameter": null, "slope_cm-1_per_GPa": null, "kinetic_energy_and_motion": "Se 59%, Zn 36%"}, {"frequency_cm-1": 50, "symmetry": "E", "allowed_in": "Raman and infrared", "gruneisen_parameter": null, "slope_cm-1_per_GPa": null, "kinetic_energy_and_motion": "Se 61%, Zn 30%"}, {"frequency_cm-1": 53, "symmetry": "E", "allowed_in": "Raman and infrared", "gruneisen_parameter": -1.6, "slope_cm-1_per_GPa": -1.4, "kinetic_energy_and_motion": "Se 60%, Zn 31%"}, {"frequency_cm-1": 54, "symmetry": "E", "allowed_in": "Raman and infrared", "gruneisen_parameter": -1.4, "slope_cm-1_per_GPa": -1.2, "kinetic_energy_and_motion": "Se 54%, Zn 42%"}, {"frequency_cm-1": 55, "symmetry": "E", "allowed_in": "Raman and infrared", "gruneisen_parameter": -1.4, "slope_cm-1_per_GPa": -1.2, "kinetic_energy_and_motion": "Se 51%, Zn 47%"}, {"frequency_cm-1": 90, "symmetry": "A1", "allowed_in": "Raman and infrared", "gruneisen_parameter": 1.2, "slope_cm-1_per_GPa": 1.8, "kinetic_energy_and_motion": "Se 54%, Zn 46%"}, {"frequency_cm-1": 97, "symmetry": "A1", "allowed_in": "Raman and infrared", "gruneisen_parameter": 1.2, "slope_cm-1_per_GPa": 1.9, "kinetic_energy_and_motion": "Se 58%, Zn 38%"}, {"frequency_cm-1": 128, "symmetry": "A1", "allowed_in": "Raman and infrared", "gruneisen_parameter": 1.1, "slope_cm-1_per_GPa": 2.3, "kinetic_energy_and_motion": "Se 51%, Zn 48%"}, {"frequency_cm-1": 139, "symmetry": "A1", "allowed_in": "Raman and infrared", "gruneisen_parameter": 1.0, "slope_cm-1_per_GPa": 2.3, "kinetic_energy_and_motion": "Se 59%, Zn 35%"}, {"frequency_cm-1": 161, "symmetry": "A1", "allowed_in": "Raman and infrared", "gruneisen_parameter": 0.8, "slope_cm-1_per_GPa": 2.1, "kinetic_energy_and_motion": "Zn 54%, Se 45%"}, {"frequency_cm-1": 162, "symmetry": "A1", "allowed_in": "Raman and infrared", "gruneisen_parameter": 0.9, "slope_cm-1_per_GPa": 2.3, "kinetic_energy_and_motion": "Se 61%, Zn 35%"}, {"frequency_cm-1": 176, "symmetry": "A1", "allowed_in": "Raman and infrared", "gruneisen_parameter": 0.72, "slope_cm-1_per_GPa": 2.1, "kinetic_energy_and_motion": "Se 64%, Zn 34%"}, {"frequency_cm-1": 191, "symmetry": "E", "allowed_in": "Raman and infrared", "gruneisen_parameter": 2.01, "slope_cm-1_per_GPa": 6.3, "kinetic_energy_and_motion": "Zn 52%, Se 48%; stretches Zn–Se"}, {"frequency_cm-1": 191, "symmetry": "E", "allowed_in": "Raman and infrared", "gruneisen_parameter": 2.01, "slope_cm-1_per_GPa": 6.3, "kinetic_energy_and_motion": "Zn 52%, Se 48%; stretches Zn–Se"}, {"frequency_cm-1": 196, "symmetry": "E", "allowed_in": "Raman and infrared", "gruneisen_parameter": 2.02, "slope_cm-1_per_GPa": 6.5, "kinetic_energy_and_motion": "Se 52%, Zn 48%; stretches Zn–Se"}, {"frequency_cm-1": 196, "symmetry": "E", "allowed_in": "Raman and infrared", "gruneisen_parameter": 1.99, "slope_cm-1_per_GPa": 6.4, "kinetic_energy_and_motion": "Se 51%, Zn 49%; stretches Zn–Se"}, {"frequency_cm-1": 197, "symmetry": "E", "allowed_in": "Raman and infrared", "gruneisen_parameter": 1.93, "slope_cm-1_per_GPa": 6.2, "kinetic_energy_and_motion": "Zn 51%, Se 49%; stretches Zn–Se"}, {"frequency_cm-1": 198, "symmetry": "E", "allowed_in": "Raman and infrared", "gruneisen_parameter": 1.87, "slope_cm-1_per_GPa": 6.1, "kinetic_energy_and_motion": "Zn 52%, Se 48%; stretches Zn–Se"}, {"frequency_cm-1": 199, "symmetry": "E", "allowed_in": "Raman and infrared", "gruneisen_parameter": 1.82, "slope_cm-1_per_GPa": 5.9, "kinetic_energy_and_motion": "Zn 54%, Se 46%; stretches Zn–Se"}, {"frequency_cm-1": 200, "symmetry": "E", "allowed_in": "Raman and infrared", "gruneisen_parameter": 1.78, "slope_cm-1_per_GPa": 5.8, "kinetic_energy_and_motion": "Zn 54%, Se 46%; stretches Zn–Se"}, {"frequency_cm-1": 206, "symmetry": "A1", "allowed_in": "Raman and infrared", "gruneisen_parameter": 1.65, "slope_cm-1_per_GPa": 5.6, "kinetic_energy_and_motion": "Se 53%, Zn 47%; stretches Zn–Se"}, {"frequency_cm-1": 215, "symmetry": "A1", "allowed_in": "Raman and infrared", "gruneisen_parameter": 1.62, "slope_cm-1_per_GPa": 5.7, "kinetic_energy_and_motion": "Se 59%, Zn 40%; stretches Zn–Se"}, {"frequency_cm-1": 220, "symmetry": "A1", "allowed_in": "Raman and infrared", "gruneisen_parameter": 1.46, "slope_cm-1_per_GPa": 5.3, "kinetic_energy_and_motion": "Se 55%, Zn 45%; stretches Zn–Se"}, {"frequency_cm-1": 227, "symmetry": "A1", "allowed_in": "Raman and infrared", "gruneisen_parameter": 1.34, "slope_cm-1_per_GPa": 5.0, "kinetic_energy_and_motion": "Se 49%, Zn 49%; stretches Zn–Se"}, {"frequency_cm-1": 233, "symmetry": "A1", "allowed_in": "Raman and infrared", "gruneisen_parameter": 1.27, "slope_cm-1_per_GPa": 4.8, "kinetic_energy_and_motion": "Zn 54%, Se 43%; stretches Zn–Se"}, {"frequency_cm-1": 233, "symmetry": "A1", "allowed_in": "Raman and infrared", "gruneisen_parameter": 1.23, "slope_cm-1_per_GPa": 4.7, "kinetic_energy_and_motion": "Zn 51%, Se 48%; stretches Zn–Se"}, {"frequency_cm-1": 240, "symmetry": "A1", "allowed_in": "Raman and infrared", "gruneisen_parameter": 1.16, "slope_cm-1_per_GPa": 4.5, "kinetic_energy_and_motion": "Zn 53%, Se 47%; stretches Zn–Se"}, {"frequency_cm-1": 243, "symmetry": "A1", "allowed_in": "Raman and infrared", "gruneisen_parameter": 1.13, "slope_cm-1_per_GPa": 4.5, "kinetic_energy_and_motion": "Zn 54%, Se 46%; stretches Zn–Se"}, {"frequency_cm-1": 300, "symmetry": "E", "allowed_in": "Raman and infrared", "gruneisen_parameter": 1.36, "slope_cm-1_per_GPa": 6.7, "kinetic_energy_and_motion": "Mg 77%, Se 23%; stretches Mg–Se"}, {"frequency_cm-1": 301, "symmetry": "E", "allowed_in": "Raman and infrared", "gruneisen_parameter": 1.36, "slope_cm-1_per_GPa": 6.7, "kinetic_energy_and_motion": "Mg 77%, Se 23%; stretches Mg–Se"}, {"frequency_cm-1": 325, "symmetry": "A1", "allowed_in": "Raman and infrared", "gruneisen_parameter": 1.4, "slope_cm-1_per_GPa": 7.5, "kinetic_energy_and_motion": "Mg 81%, Se 16%; stretches Mg–Se"}, {"frequency_cm-1": 340, "symmetry": "A1", "allowed_in": "Raman and infrared", "gruneisen_parameter": 1.3, "slope_cm-1_per_GPa": 7.2, "kinetic_energy_and_motion": "Mg 82%, Se 17%; stretches Mg–Se"}], "bulk_modulus_GPa": 61, "percent_change_of_axes_for_1_percent_of_volume": {"a": 0.35, "c": 0.3}}, "structure": {"cell": {"a": 4.038, "c": 33.209}, "sites": [["Mg", "1a", 0, 0, 0], ["Mg", "1a", 0, 0, 0.2048], ["Zn", "1a", 0, 0, 0.4056], ["Zn", "1a", 0, 0, 0.6024], ["Zn", "1a", 0, 0, 0.7991], ["Zn", "1b", "1/3", "2/3", 0.1023], ["Zn", "1b", "1/3", "2/3", 0.3072], ["Zn", "1b", "1/3", "2/3", 0.504], ["Zn", "1b", "1/3", "2/3", 0.7008], ["Zn", "1b", "1/3", "2/3", 0.8974], ["Se", "1a", 0, 0, 0.1271], ["Se", "1a", 0, 0, 0.3315], ["Se", "1a", 0, 0, 0.5283], ["Se", "1a", 0, 0, 0.7251], ["Se", "1a", 0, 0, 0.9222], ["Se", "1b", "1/3", "2/3", 0.0285], ["Se", "1b", "1/3", "2/3", 0.2334], ["Se", "1b", "1/3", "2/3", 0.4299], ["Se", "1b", "1/3", "2/3", 0.6267], ["Se", "1b", "1/3", "2/3", 0.8234]], "relaxed_in": "r²SCAN", "starting_structure": "a calculated one from the Alexandria database"}, "ground_state": {"method": "r²SCAN", "program": "dft", "energy_above_hull_meV_per_atom": 14, "magnetic_order": "none"}, "notes_on_the_results": {"notes": ["In its harmonic spectrum, by frozen waves, a mode at Γ or on the zone's boundary is too soft, beside the calculation's noise, to be sure of its frequency or that it's real."]}, "run_times": {"this_property": ["r²SCAN relaxation in a fixed cell, 5 runs (20 atoms, 144 k-points): from 28 s (2 steps) to 81 s (5 steps) on 16 vCPUs (AMD EPYC), summing to 4.0 min.", "r²SCAN DFPT Γ-point phonons with their ground state, 3 runs (20 atoms, 49 k-points): 57 to 78 s each on 16 vCPUs (AMD EPYC), summing to 3.3 min.", "Together these used 2.0 vCPU-hours."]}}